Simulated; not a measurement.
{"formula": "SrSc(PO4)2", "space_group": "C2/m", "property": "orbital make-up of the electronic states", "method": {"name": "r²SCAN, with Löwdin's projections of the states", "program": "our DFT code", "known_error": "In our tests on 61 crystals, our DFT code and VASP agreed within 0.05 eV on a centre and 1 point on a share nine times in ten, but another choice of orbitals often changes a share by 10 to 60% of itself, and typically moves a centre by 0.1 eV, or by 0.3 for an early metal's d and 0.7 for a metal's p."}, "notes": ["Our DFT code projects the states on free atoms' orbitals, made orthogonal by Löwdin's method, and our own script averages over energy, so counts and shares are approximate.", "A shell's centre is the mean energy of the middle 80% of its filled states, over all its element's atoms, and its marks are the means around their 10% and 90% points. Its count includes its share of the bonds, so a formally empty shell has one too.", "What a shell has below the lowest energy that is counted, as in the 2s bands of N, O and F, is left out, so its count can be short.", "Energies are from the Fermi level, and states are counted down to −12 eV. A shell may have gaps between its marks, so its centre is a mean and needn't be a level. Weight in a distant band can pull a mark far out, and the centre too.", "Densities of states are of both spins, and are converged to about 5%, except beside narrow peaks and in dips. Those at the Fermi level are averaged over about 0.1 eV, so beside a steep edge they take in its tail.", "The rest of the states lies in shells that aren't named, such as most elements' outer s, or in no orbital, as between the atoms. Most metals' empty p shells aren't projected on, so their neighbours' counts and shares take in part of that weight.", "The empty d shell of Sr is projected on for the shares, and not for the counts.", "The d shells of Sr and Sc are wide enough to take in part of the neighbours' states, so their weight in the filled states and at the Fermi level can be too high.", "The remaining notes are on the crystal's structure and ground state.", "r²SCAN can give a metal moments that are too large, or that the real one lacks, and can choose the wrong order."], "caution": "The crystal's structure or ground state is in some doubt; see the notes after the results.", "structure": {"cell": {"a": 8.433, "b": 5.341, "c": 7.395, "beta": 90.85}, "sites": [["Sr", "2a", 0, 0, 0], ["Sc", "2c", 0, 0, 0.5], ["P", "4i", 0.3592, 0, 0.7286], ["O", "4i", 0.2303, 0, 0.5834], ["O", "4i", 0.2957, 0, 0.923], ["O", "8j", 0.0376, 0.2634, 0.2906]], "relaxed_in": "r²SCAN", "starting_structure": "a calculated one from the Alexandria database"}, "values": {"filled_shells": {"Sc 3d": {"electrons_per_atom": 1.1, "centre_eV": -3.33, "lower_mark_eV": -6.4, "upper_mark_eV": -0.7}, "P 3p": {"electrons_per_atom": 1.0, "centre_eV": -4.71, "lower_mark_eV": -5.4, "upper_mark_eV": -2.6}, "O 2p": {"electrons_per_atom": 5.0, "centre_eV": -2.51, "lower_mark_eV": -5.6, "upper_mark_eV": -0.4}}, "states_at_the_fermi_level_per_eV_per_atom": 0.29, "mean_states_per_eV_per_atom_in_ranges_from_the_fermi_level": {"−1.5 to 0 eV": 0.64, "−0.3 to 0 eV": 0.61, "0 to 0.3 eV": 0.22, "0 to 1.5 eV": 0.056}, "shares_at_the_fermi_level_percent": {"O 2p": 97, "Sc 3d": 1, "Sr 4d": 1, "the rest": 1}, "states_at_the_fermi_level_per_eV_per_atom_of_its_element": {"Sr 4d": 0.024, "Sc 3d": 0.026, "P 3p": 0.004, "O 2p": 0.42}}, "ground_state": {"method": "r²SCAN", "program": "our DFT code", "energy_above_hull_meV_per_atom": 118, "magnetic_order": "ferromagnetic"}, "notes_on_the_results": {"notes": ["Within 1.5 eV of the Fermi level the density of states, per eV and atom and averaged over about 0.1 eV, is highest (1.44) at −0.45 eV. It stays above half of that from −0.78 to −0.18 eV. Within 1.5 eV of the Fermi level it is lowest (0.000) at the upper end of that range.", "The remaining notes are on the crystal's structure and ground state.", "The ground state's Fermi level lies about 0.4 eV below a gap of about 5.0 eV, with 1 hole between them for every 12 atoms. The crystal's carriers and moments are those of holes in its anions' p bands. A functional without exact exchange spreads such holes too far, and so can a hybrid on the same symmetric structure. A real crystal would probably trap them, on single anions or in bonds between two, and not be a magnetic metal."]}, "run_times": {"this_property": ["Our DFT code, r²SCAN single point with density of states, 2 runs (12 atoms, 320 k-points, 2,025-point k-mesh for the density of states, spin-polarised): 64 to 74 s each on 16 vCPUs (AMD EPYC).", "Of these, the runs added for the analysis of the shells (methods run: r²SCAN) used 20 vCPU-minutes.", "Of these, the runs added for the analysis of the Fermi level (methods run: r²SCAN) used 17 vCPU-minutes.", "A calculation may also rest on runs that weren't added for it."]}}